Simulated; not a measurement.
{"material": "amorphous SiO₂/largely crystalline HfO₂ with an oxide layer of 50% Lu and 50% P", "family": "dipole layers between amorphous silica and largely crystalline hafnia", "design": {"dopant": "P", "codopant": "Lu", "share": 50}, "added_cations_1e14_per_cm2": {"Lu": 3.63, "P": 3.63}, "method": "Learned potentials made this structure. NEP89 quenched the two films, and PET-MAD relaxed them, and then, with every mass set to 25 u, melted the middle of the stack at 5000 K, held it at 3200 K for 4.5 ps, cooled it to 1400 K in 9 ps and then to 100 K, and relaxed it. r²SCAN at 500 eV (PAW, Γ point, dipole correction) then relaxed it for up to 12 steps, towards 0.12 eV/Å. Atoms tagged 0 stayed where the potentials put them, and those tagged 2 moved as one body. The undoped stacks' and crystalline oxides' values were calculated beforehand in the DFT code, with the same PAW files. A threshold shift is the vacuum step of a blank, which is the same stack with a layer of HfO₂, less this stack's. In trials with P alone, no chain of bonds joined the silica to the hafnia in 3 of 16 cells. The shift of such a cell is that of two separate faces with the oxide between them, and not of a bonded gate stack.", "check_against_measurements": "This method missed its check: for six elements, differences between mean shifts were 0.32 V off, where 0.25 was allowed and predicting no change gives 0.44. That supports a large change's direction, and not its size. The other quantities are unchecked. No measured shift was compared for Lu. No measured shift was compared for P.", "limits": "There is no silicon channel, gate metal or fixed charge, and the layer was put at the interface by hand. The potentials have no explicit long-range electrostatics. PET-MAD's energies favour large dipoles more than r²SCAN's do, so it probably exaggerates differences between layers. The slab's free faces can set its gap. The melt's height is fixed by an assumed volume for each oxide, which the added thickness mostly repeats.", "note": "This is one small glass. Its step scatters from glass to glass by 0.6 to 1.2 V, depending on the layer, so only the mean of many is a prediction. A state's shares are as the DFT code divides it among the atoms, and another division would give other shares.", "zero_of_the_shifts": "The blank only adds HfO₂ to HfO₂, which should shift nothing, yet its vacuum step lies 0.26 ± 0.05 V from that of the stack with no layer, for an unknown cause. So the zero of these shifts is unsure by about that much, and those from the blank were mostly more negative than the measured ones.", "threshold_shift_of_all_cells_V": {"mean": -0.295, "standard_error": 0.094, "cells": 126, "mean_from_the_stack_with_no_layer": -0.034}, "r2SCAN": {"vacuum_step_hafnia_less_silica_eV": -1.485, "slab_gap_eV": 4.152, "highest_filled_state_shares": {"O": 0.89, "Si": 0.0, "Hf": 0.05, "P": 0.0, "Lu": 0.06}, "lowest_empty_state_shares": {"O": 0.43, "Si": 0.0, "Hf": 0.53, "P": 0.0, "Lu": 0.03}, "threshold_shift_V": 0.478, "largest_force_left_eV_per_angstrom": 0.104, "dopants": {"Lu": {"effective_coordination_number": 4.54, "oxygen_bond_angstrom": 2.184, "share_of_its_oxygens_on_Si": 0.21, "share_of_its_oxygens_on_Hf": 0.47}, "P": {"effective_coordination_number": 3.93, "oxygen_bond_angstrom": 1.537, "share_of_its_oxygens_on_Si": 0.12, "share_of_its_oxygens_on_Hf": 0.5}}, "Si_O_Si_bridges": 46, "oxygens_on_one_Si": 4, "O_O_bonds": 0}, "structure_from_the_learned_potentials": {"cell_angstrom": [10.5, 10.5, 30.0], "elements": "O Si O Si O O O O O O Si O Si O O O O Si O Si O O O Si O O Si O O O O Si Si Si O O Si O Si O O O O O O O Si Si Si O Si O Si Si O Si O O O O Si O Si Si O O O O O O Si O O Hf O O Hf Hf Hf Hf O Hf O O Hf O Hf Hf Hf Hf O Hf O O O Hf O O Hf Hf O O O O O O O O O O O Hf Hf O O O O O Hf O Hf Hf O Hf Hf O O O Hf O O O O O O O Hf O O O O O O O O O O P O O O O O O O P O Lu P O O Lu Lu O O O Lu P", "tags": "011100111010010010100100011001100000111000110001110100000111101111111011211212222112122221111221122112222122121211212221211211122221121111121211111111111111111111111111", "positions_angstrom": [[3.092, 1.121, 7.757], [9.804, 9.198, 11.136], [5.223, 6.009, 10.115], [6.129, 9.324, 11.116], [2.183, 6.984, 5.965], [3.866, 6.94, 8.006], [1.79, 2.281, 9.718], [9.899, 8.42, 9.718], [5.851, 8.02, 17.378], [9.058, 6.115, 8.675], [3.238, 10.221, 10.992], [5.565, 9.463, 7.598], [1.804, 0.98, 8.722], [10.315, 6.164, 10.843], [3.583, 2.873, 5.943], [0.832, 9.074, 6.604], [9.705, 2.783, 10.381], [8.568, 6.41, 7.164], [2.187, 10.221, 9.74], [7.041, 9.083, 8.16], [3.903, 4.361, 8.24], [6.864, 2.879, 12.603], [1.005, 6.893, 8.277], [4.42, 4.039, 6.725], [9.868, 6.897, 6.275], [5.93, 7.924, 11.926], [7.333, 1.444, 11.998], [9.535, 0.22, 5.596], [8.294, 2.97, 8.225], [9.073, 4.531, 12.523], [4.652, 9.661, 10.521], [8.001, 0.454, 6.129], [0.483, 0.132, 6.331], [3.167, 1.306, 6.152], [6.786, 10.088, 5.391], [8.024, 4.979, 6.542], [2.657, 5.335, 11.75], [6.515, 5.517, 12.469], [7.516, 4.31, 12.09], [7.524, 7.674, 7.406], [7.779, 2.079, 5.95], [0.487, 0.898, 7.777], [7.02, 9.07, 9.774], [9.621, 6.79, 13.519], [7.997, 10.326, 7.658], [5.934, 3.531, 6.932], [3.774, 6.914, 6.362], [8.21, 2.932, 9.794], [2.3, 2.406, 11.268], [2.813, 9.377, 12.342], [7.532, 3.424, 6.874], [3.918, 6.152, 12.397], [3.947, 5.738, 9.113], [5.308, 9.598, 6.001], [4.627, 8.132, 5.65], [0.841, 7.464, 6.753], [4.285, 0.281, 5.584], [7.433, 1.613, 10.373], [6.461, 0.089, 12.155], [10.192, 0.226, 10.714], [10.09, 1.646, 11.447], [4.343, 5.45, 5.898], [10.28, 6.872, 9.408], [5.379, 6.406, 11.708], [0.939, 2.174, 12.174], [1.297, 5.439, 12.639], [3.025, 3.755, 11.697], [2.666, 5.77, 10.16], [8.918, 1.385, 12.59], [1.712, 0.873, 5.519], [10.182, 5.773, 12.431], [7.509, 4.222, 10.454], [3.753, 3.08, 22.603], [6.485, 8.545, 19.164], [5.544, 10.366, 19.179], [8.953, 8.326, 24.557], [9.559, 9.71, 17.116], [10.25, 3.075, 24.185], [2.339, 8.327, 23.084], [5.002, 3.075, 24.187], [6.474, 10.075, 22.795], [4.774, 1.031, 17.572], [8.339, 1.304, 20.905], [9.002, 6.574, 22.599], [9.17, 9.991, 20.446], [8.953, 1.328, 24.557], [10.25, 6.574, 24.185], [10.251, 10.074, 24.186], [7.587, 1.325, 23.082], [3.712, 6.506, 20.429], [0.49, 2.92, 19.499], [3.935, 10.078, 20.527], [8.764, 7.564, 16.696], [9.002, 10.074, 22.6], [3.704, 8.328, 24.56], [9.217, 3.19, 20.516], [2.796, 4.962, 15.67], [3.704, 4.832, 24.561], [2.338, 4.828, 23.086], [2.148, 1.714, 18.989], [2.557, 8.449, 20.944], [0.894, 4.825, 24.607], [3.704, 1.328, 24.56], [8.954, 4.827, 24.558], [1.225, 6.577, 22.796], [8.512, 2.806, 15.042], [9.004, 3.076, 22.599], [6.147, 8.324, 24.605], [6.125, 2.524, 17.323], [6.475, 3.075, 22.796], [0.789, 5.293, 16.938], [5.001, 10.074, 24.186], [8.085, 2.896, 16.896], [7.759, 8.368, 20.917], [6.146, 1.325, 24.608], [0.213, 10.462, 19.196], [1.224, 3.076, 22.798], [1.225, 10.077, 22.797], [7.588, 4.825, 23.082], [7.728, 4.792, 20.979], [2.337, 1.327, 23.086], [8.91, 6.513, 20.519], [10.275, 8.159, 20.398], [7.587, 8.326, 23.082], [1.372, 8.669, 19.2], [5.036, 5.374, 19.616], [4.214, 2.122, 19.319], [3.753, 10.076, 22.602], [5.001, 6.574, 24.185], [6.474, 6.575, 22.795], [3.753, 6.578, 22.601], [9.839, 6.2, 18.597], [8.205, 9.625, 18.661], [0.896, 8.326, 24.609], [0.787, 8.599, 17.234], [8.018, 3.237, 18.973], [1.135, 4.991, 19.182], [4.99, 8.2, 20.434], [2.486, 1.06, 20.933], [0.896, 1.325, 24.609], [10.261, 5.018, 20.706], [6.146, 4.824, 24.607], [3.923, 7.997, 15.882], [5.271, 10.115, 16.202], [8.245, 5.063, 16.929], [7.606, 6.713, 18.799], [2.408, 4.992, 20.807], [1.752, 4.157, 16.431], [3.384, 1.244, 11.523], [1.045, 3.029, 15.709], [0.997, 10.5, 13.771], [6.296, 8.216, 14.913], [0.555, 8.661, 12.064], [9.18, 9.845, 15.192], [2.921, 1.349, 17.16], [8.613, 6.358, 17.613], [2.85, 10.034, 18.868], [2.056, 7.083, 15.992], [5.323, 8.57, 16.022], [9.413, 1.269, 16.977], [2.277, 3.713, 17.897], [8.278, 8.281, 14.038], [10.11, 1.518, 14.831], [1.681, 8.1, 14.196], [2.28, 6.78, 18.862], [8.51, 9.013, 12.045], [5.881, 3.536, 19.507], [1.49, 9.203, 13.191]]}, "structure_after_r2SCAN": {"cell_angstrom": [10.5, 10.5, 30.0], "elements": "O Si O Si O O O O O O Si O Si O O O O Si O Si O O O Si O O Si O O O O Si Si Si O O Si O Si O O O O O O O Si Si Si O Si O Si Si O Si O O O O Si O Si Si O O O O O O Si O O Hf O O Hf Hf Hf Hf O Hf O O Hf O Hf Hf Hf Hf O Hf O O O Hf O O Hf Hf O O O O O O O O O O O Hf Hf O O O O O Hf O Hf Hf O Hf Hf O O O Hf O O O O O O O Hf O O O O O O O O O O P O O O O O O O P O Lu P O O Lu Lu O O O Lu P", "tags": "011100111010010010100100011001100000111000110001110100000111101111111011211212222112122221111221122112222122121211212221211211122221121111121211111111111111111111111111", "positions_angstrom": [[3.092, 1.121, 7.757], [9.911, 9.166, 11.097], [5.238, 5.982, 10.091], [6.16, 9.31, 11.066], [2.183, 6.984, 5.965], [3.866, 6.94, 8.006], [1.786, 2.233, 9.765], [9.935, 8.395, 9.686], [6.178, 7.789, 17.148], [9.058, 6.115, 8.675], [3.321, 10.151, 10.861], [5.565, 9.463, 7.598], [1.804, 0.98, 8.722], [10.385, 6.116, 10.813], [3.583, 2.873, 5.943], [0.832, 9.074, 6.604], [9.723, 2.757, 10.342], [8.568, 6.41, 7.164], [2.231, 10.175, 9.655], [7.041, 9.083, 8.16], [3.903, 4.361, 8.24], [6.915, 2.835, 12.599], [1.005, 6.893, 8.277], [4.42, 4.039, 6.725], [9.868, 6.897, 6.275], [5.867, 7.919, 11.838], [7.37, 1.396, 11.974], [9.535, 0.22, 5.596], [8.294, 2.97, 8.225], [9.1, 4.492, 12.455], [4.775, 9.773, 10.356], [8.001, 0.454, 6.129], [0.483, 0.132, 6.331], [3.167, 1.306, 6.152], [6.786, 10.088, 5.391], [8.024, 4.979, 6.542], [2.727, 5.225, 11.73], [6.558, 5.504, 12.433], [7.538, 4.278, 12.068], [7.524, 7.674, 7.406], [7.779, 2.079, 5.95], [0.487, 0.898, 7.777], [7.098, 9.03, 9.766], [9.836, 6.676, 13.507], [7.997, 10.326, 7.658], [5.934, 3.531, 6.932], [3.774, 6.914, 6.362], [8.213, 2.903, 9.784], [2.324, 2.319, 11.306], [3.023, 9.099, 12.085], [7.532, 3.424, 6.874], [3.967, 6.053, 12.391], [3.947, 5.738, 9.113], [5.308, 9.598, 6.001], [4.627, 8.132, 5.65], [0.841, 7.464, 6.753], [4.285, 0.281, 5.584], [7.442, 1.581, 10.35], [6.516, 0.034, 12.14], [10.302, 0.193, 10.672], [10.108, 1.609, 11.386], [4.343, 5.45, 5.898], [10.295, 6.844, 9.397], [5.405, 6.376, 11.682], [0.928, 2.134, 12.206], [1.352, 5.248, 12.586], [3.115, 3.646, 11.674], [2.683, 5.714, 10.165], [8.954, 1.296, 12.505], [1.712, 0.873, 5.519], [10.266, 5.661, 12.376], [7.501, 4.184, 10.437], [4.279, 2.941, 22.277], [6.965, 8.406, 18.849], [6.034, 10.214, 18.852], [9.48, 8.187, 24.232], [10.077, 9.706, 16.885], [10.776, 2.936, 23.86], [2.865, 8.188, 22.759], [5.528, 2.936, 23.861], [7.0, 9.936, 22.469], [5.307, 0.919, 17.254], [8.832, 1.179, 20.581], [9.529, 6.436, 22.274], [9.651, 9.856, 20.141], [9.479, 1.189, 24.231], [10.776, 6.436, 23.859], [10.778, 9.935, 23.86], [8.113, 1.186, 22.756], [4.214, 6.386, 20.093], [1.013, 2.787, 19.191], [4.434, 9.934, 20.206], [9.204, 7.512, 16.404], [9.528, 9.935, 22.274], [4.23, 8.189, 24.235], [9.736, 3.06, 20.195], [3.303, 4.856, 15.406], [4.23, 4.693, 24.236], [2.864, 4.69, 22.76], [2.668, 1.578, 18.677], [3.065, 8.299, 20.623], [1.421, 4.687, 24.282], [4.23, 1.19, 24.234], [9.48, 4.688, 24.232], [1.751, 6.438, 22.471], [9.059, 2.771, 14.764], [9.53, 2.937, 22.273], [6.673, 8.186, 24.28], [6.654, 2.413, 17.006], [7.002, 2.936, 22.471], [1.256, 5.05, 16.661], [5.528, 9.936, 23.861], [8.61, 2.845, 16.591], [8.258, 8.236, 20.597], [6.672, 1.186, 24.282], [0.687, 10.335, 18.89], [1.751, 2.937, 22.472], [1.751, 9.938, 22.472], [8.114, 4.686, 22.756], [8.251, 4.663, 20.661], [2.863, 1.188, 22.76], [9.417, 6.388, 20.195], [10.777, 8.045, 20.118], [8.113, 8.187, 22.757], [1.855, 8.53, 18.903], [5.544, 5.258, 19.297], [4.753, 1.971, 19.006], [4.279, 9.938, 22.276], [5.527, 6.436, 23.86], [7.0, 6.436, 22.469], [4.28, 6.439, 22.276], [10.369, 6.156, 18.255], [8.676, 9.521, 18.356], [1.422, 8.187, 24.284], [1.24, 8.493, 16.957], [8.546, 3.159, 18.66], [1.645, 4.847, 18.859], [5.505, 8.065, 20.143], [3.007, 0.936, 20.618], [1.422, 1.186, 24.284], [10.772, 4.894, 20.356], [6.672, 4.685, 24.282], [4.246, 7.945, 15.644], [5.778, 9.932, 15.963], [8.772, 4.994, 16.612], [8.107, 6.592, 18.49], [2.926, 4.869, 20.479], [2.3, 3.991, 16.143], [3.338, 1.108, 11.561], [1.65, 2.854, 15.398], [1.448, 10.364, 13.63], [6.604, 7.951, 14.688], [0.682, 8.601, 11.98], [9.604, 9.854, 14.999], [3.45, 1.197, 16.864], [9.118, 6.287, 17.301], [3.318, 9.898, 18.579], [2.436, 6.933, 15.776], [5.685, 8.39, 15.803], [9.974, 1.26, 16.742], [2.84, 3.57, 17.605], [8.612, 8.229, 14.015], [10.627, 1.449, 14.55], [1.945, 7.9, 13.987], [2.777, 6.652, 18.516], [8.642, 8.966, 12.024], [6.4, 3.424, 19.161], [1.757, 9.03, 13.018]]}, "run_times": ["melt and quench of 2 cells with the learned potential PET-MAD, 64 runs (168 atoms): 2,691 to 5,800 s each on 4 vCPUs (AMD EPYC, Intel Xeon).", "r²SCAN relaxation, 128 runs (168 atoms): 142 to 1,393 s each on 16 vCPUs (AMD EPYC, Intel Xeon).", "HSE06 single point, 4 runs (168 atoms): 432 to 876 s each on 16 vCPUs (AMD EPYC, Intel Xeon)."]}